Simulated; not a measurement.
{"material": "amorphous SiO₂/largely crystalline HfO₂ with an oxide layer of 75% La and 25% Hg", "family": "dipole layers between amorphous silica and largely crystalline hafnia", "design": {"dopant": "La", "codopant": "Hg", "share": 25}, "added_cations_1e14_per_cm2": {"Hg": 1.81, "La": 5.44}, "method": "Learned potentials made this structure. NEP89 quenched the two films, and PET-MAD relaxed them, and then, with every mass set to 25 u, melted the middle of the stack at 5000 K, held it at 3200 K for 4.5 ps, cooled it to 1400 K in 9 ps and then to 100 K, and relaxed it. r²SCAN at 500 eV (PAW, Γ point, dipole correction) then relaxed it for up to 12 steps, towards 0.12 eV/Å. Atoms tagged 0 stayed where the potentials put them, and those tagged 2 moved as one body. The undoped stacks' and crystalline oxides' values were calculated beforehand in the DFT code, with the same PAW files. A threshold shift is the vacuum step of a blank, which is the same stack with a layer of HfO₂, less this stack's.", "check_against_measurements": "This method missed its check: for six elements, differences between mean shifts were 0.32 V off, where 0.25 was allowed and predicting no change gives 0.44. That supports a large change's direction, and not its size. The other quantities are unchecked. No measured shift was compared for Hg.", "limits": "There is no silicon channel, gate metal or fixed charge, and the layer was put at the interface by hand. The potentials have no explicit long-range electrostatics. PET-MAD's energies favour large dipoles more than r²SCAN's do, so it probably exaggerates differences between layers. The slab's free faces can set its gap. The melt's height is fixed by an assumed volume for each oxide, which the added thickness mostly repeats.", "note": "This is one small glass. Its step scatters from glass to glass by 0.6 to 1.2 V, depending on the layer, so only the mean of many is a prediction. A state's shares are as the DFT code divides it among the atoms, and another division would give other shares.", "zero_of_the_shifts": "The blank only adds HfO₂ to HfO₂, which should shift nothing, yet its vacuum step lies 0.26 ± 0.05 V from that of the stack with no layer, for an unknown cause. So the zero of these shifts is unsure by about that much, and those from the blank were mostly more negative than the measured ones.", "threshold_shift_of_all_cells_V": {"mean": -0.756, "standard_error": 0.068, "cells": 102, "mean_from_the_stack_with_no_layer": -0.483}, "r2SCAN": {"vacuum_step_hafnia_less_silica_eV": -0.005, "slab_gap_eV": 1.383, "highest_filled_state_shares": {"Si": 0.01, "O": 0.95, "Hf": 0.04, "La": 0.01, "Hg": 0.0}, "lowest_empty_state_shares": {"Si": 0.03, "O": 0.49, "Hf": 0.02, "La": 0.01, "Hg": 0.44}, "threshold_shift_V": -1.236, "largest_force_left_eV_per_angstrom": 2.53, "dopants": {"Hg": {"effective_coordination_number": 2.64, "oxygen_bond_angstrom": 2.131, "share_of_its_oxygens_on_Si": 0.67, "share_of_its_oxygens_on_Hf": 0.67}, "La": {"effective_coordination_number": 5.76, "oxygen_bond_angstrom": 2.473, "share_of_its_oxygens_on_Si": 0.5, "share_of_its_oxygens_on_Hf": 0.62}}, "Si_O_Si_bridges": 38, "oxygens_on_one_Si": 21, "O_O_bonds": 0}, "structure_from_the_learned_potentials": {"cell_angstrom": [10.5, 10.5, 29.0], "elements": "Si Si O O O O Si Si O Si Si Si O O Si O O O O O Si Si Si O Si Si O O Si Si O Si O O O O O Si Si O O O O O O O O O O O Si O Si O O O Si O O O Si O O O O O O O O Si Si O O O O O Hf Hf Hf O O O Hf O O O O O Hf O Hf O Hf O O O O Hf O O Hf O Hf Hf Hf O O Hf Hf O Hf O O O O O Hf O O O O O Hf Hf Hf O Hf O Hf O O O O O O Hf O O O O O Hf O Hf O La O Hg O O O La O O O La La La La O O O Hg", "tags": "1110111010001000001010101001111100010000111001100100101001011110011001011121111112121222212121211222122211121122221211122121211222111122222211211111111111111111111", "positions_angstrom": [[0.55, 1.307, 10.147], [8.258, 0.998, 9.051], [1.784, 5.587, 9.264], [2.651, 1.291, 7.014], [4.066, 6.982, 15.467], [6.628, 3.765, 12.898], [0.57, 0.206, 12.951], [8.625, 1.405, 5.904], [6.951, 5.713, 11.206], [2.862, 2.906, 6.944], [1.826, 6.92, 8.297], [10.411, 3.842, 5.854], [2.106, 0.447, 13.443], [6.499, 3.457, 7.178], [7.624, 4.631, 7.222], [4.256, 3.054, 6.023], [7.015, 5.874, 6.398], [8.949, 10.359, 5.482], [2.063, 6.319, 12.501], [7.37, 8.236, 5.356], [9.842, 1.878, 15.322], [3.783, 0.12, 7.051], [1.876, 4.675, 12.524], [3.461, 9.398, 6.02], [6.889, 5.36, 12.788], [7.291, 8.768, 8.562], [8.755, 1.414, 7.547], [6.609, 6.187, 16.006], [7.231, 7.587, 16.669], [7.954, 6.106, 9.972], [8.778, 7.372, 16.218], [9.204, 0.152, 17.582], [2.096, 7.242, 5.151], [6.136, 8.044, 7.672], [7.091, 1.838, 5.418], [9.461, 6.22, 10.46], [9.135, 4.276, 6.767], [0.604, 6.722, 5.638], [6.324, 7.329, 6.208], [3.176, 3.6, 8.403], [2.619, 4.029, 11.15], [0.228, 1.328, 11.764], [7.729, 1.953, 10.205], [7.843, 4.937, 8.785], [9.776, 2.42, 5.272], [7.491, 7.699, 9.745], [1.76, 8.265, 9.223], [1.421, 3.504, 6.437], [3.222, 7.095, 7.474], [9.762, 0.52, 9.558], [3.409, 7.758, 5.996], [8.639, 8.682, 7.603], [5.245, 5.93, 15.126], [4.869, 7.239, 5.487], [3.525, 9.241, 11.063], [10.0, 7.893, 5.373], [8.78, 8.806, 5.954], [1.824, 0.361, 9.909], [7.026, 10.352, 8.81], [8.264, 5.724, 13.568], [2.09, 4.016, 9.6], [9.106, 3.213, 19.977], [0.912, 2.823, 9.594], [5.224, 0.85, 6.827], [3.758, 9.966, 8.512], [8.394, 2.575, 15.068], [2.652, 4.066, 13.838], [0.204, 5.249, 5.018], [0.657, 6.54, 7.256], [2.716, 9.526, 9.691], [5.748, 2.313, 6.306], [4.95, 4.381, 15.426], [4.74, 9.352, 18.463], [4.113, 1.942, 19.018], [7.968, 2.538, 23.977], [0.548, 5.826, 15.674], [5.612, 7.815, 19.726], [6.44, 0.211, 15.372], [3.933, 8.727, 16.664], [3.832, 6.893, 19.581], [10.169, 1.308, 16.804], [2.718, 6.043, 23.971], [1.89, 7.586, 19.502], [10.409, 2.541, 23.92], [0.452, 9.174, 12.513], [7.97, 6.037, 23.972], [2.711, 9.542, 23.974], [10.363, 7.794, 21.963], [9.114, 7.79, 23.55], [1.628, 9.42, 20.245], [6.527, 9.538, 22.45], [1.456, 2.918, 20.19], [9.115, 0.787, 23.552], [8.673, 4.998, 18.331], [7.64, 4.285, 22.16], [10.037, 0.77, 14.099], [6.377, 9.593, 20.39], [3.861, 0.79, 23.55], [5.113, 0.788, 21.965], [7.642, 0.786, 22.164], [3.113, 0.867, 15.123], [5.114, 7.788, 21.963], [3.861, 7.791, 23.547], [3.864, 4.29, 23.551], [8.792, 1.33, 20.302], [6.94, 0.438, 13.481], [5.824, 1.214, 17.185], [1.278, 6.043, 22.444], [0.389, 7.719, 16.633], [6.485, 5.969, 20.362], [6.528, 6.037, 22.449], [7.641, 7.79, 22.162], [5.113, 4.289, 21.967], [10.365, 0.79, 21.964], [0.334, 6.645, 18.472], [10.41, 6.042, 23.917], [0.059, 4.622, 19.311], [7.865, 0.496, 18.684], [3.267, 4.484, 17.558], [2.391, 7.794, 22.156], [2.393, 0.793, 22.158], [4.908, 1.78, 15.049], [6.527, 2.536, 22.45], [4.694, 3.018, 16.896], [1.275, 9.543, 22.444], [6.754, 2.29, 20.3], [5.723, 0.683, 19.104], [10.405, 9.543, 23.919], [1.278, 2.542, 22.446], [2.716, 2.542, 23.976], [8.172, 10.493, 16.269], [6.889, 7.539, 18.237], [5.869, 3.97, 18.276], [6.219, 8.735, 16.072], [5.152, 9.538, 23.917], [9.115, 4.287, 23.547], [5.158, 2.538, 23.924], [5.16, 6.042, 23.923], [7.963, 9.539, 23.982], [2.392, 4.292, 22.16], [0.642, 3.88, 17.66], [7.296, 4.3, 19.537], [10.364, 4.288, 21.961], [1.81, 4.247, 16.067], [2.315, 7.93, 17.581], [8.141, 2.027, 12.528], [1.498, 8.421, 15.098], [4.494, 0.727, 11.694], [10.127, 0.648, 19.104], [1.512, 5.751, 20.384], [4.335, 9.75, 14.863], [1.847, 0.957, 18.783], [0.288, 4.509, 12.51], [2.775, 10.385, 16.804], [10.091, 9.289, 17.537], [10.159, 6.755, 12.458], [3.559, 4.304, 19.835], [8.896, 4.867, 15.841], [2.863, 8.279, 13.348], [5.615, 6.121, 13.522], [0.374, 3.111, 15.135], [2.756, 2.397, 16.364], [4.524, 3.02, 13.021]]}, "structure_after_r2SCAN": {"cell_angstrom": [10.5, 10.5, 29.0], "elements": "Si Si O O O O Si Si O Si Si Si O O Si O O O O O Si Si Si O Si Si O O Si Si O Si O O O O O Si Si O O O O O O O O O O O Si O Si O O O Si O O O Si O O O O O O O O Si Si O O O O O Hf Hf Hf O O O Hf O O O O O Hf O Hf O Hf O O O O Hf O O Hf O Hf Hf Hf O O Hf Hf O Hf O O O O O Hf O O O O O Hf Hf Hf O Hf O Hf O O O O O O Hf O O O O O Hf O Hf O La O Hg O O O La O O O La La La La O O O Hg", "tags": "1110111010001000001010101001111100010000111001100100101001011110011001011121111112121222212121211222122211121122221211122121211222111122222211211111111111111111111", "positions_angstrom": [[0.575, 1.173, 10.019], [8.362, 0.896, 9.002], [1.76, 5.539, 9.232], [2.651, 1.291, 7.014], [4.141, 6.602, 15.271], [6.212, 3.454, 12.165], [0.662, -0.093, 12.66], [8.625, 1.405, 5.904], [6.751, 5.773, 11.01], [2.862, 2.906, 6.944], [1.826, 6.92, 8.297], [10.411, 3.842, 5.854], [2.251, 0.134, 13.015], [6.499, 3.457, 7.178], [7.624, 4.631, 7.222], [4.256, 3.054, 6.023], [7.015, 5.874, 6.398], [8.949, 10.359, 5.482], [1.75, 5.974, 12.417], [7.37, 8.236, 5.356], [9.881, 1.444, 15.085], [3.783, 0.12, 7.051], [1.601, 4.348, 12.375], [3.461, 9.398, 6.02], [6.671, 5.02, 12.416], [7.291, 8.768, 8.562], [8.755, 1.414, 7.547], [6.727, 5.854, 15.706], [7.457, 7.289, 16.144], [7.933, 6.121, 9.934], [8.954, 6.958, 15.528], [9.297, -0.266, 17.181], [2.096, 7.242, 5.151], [6.136, 8.044, 7.672], [7.091, 1.838, 5.418], [9.365, 6.16, 10.623], [9.135, 4.276, 6.767], [0.604, 6.722, 5.638], [6.324, 7.329, 6.208], [3.176, 3.6, 8.403], [2.478, 3.813, 11.068], [0.181, 1.137, 11.634], [7.981, 1.892, 10.164], [7.843, 4.937, 8.785], [9.776, 2.42, 5.272], [7.535, 7.737, 9.758], [1.807, 8.223, 9.29], [1.421, 3.504, 6.437], [3.222, 7.095, 7.474], [9.868, 0.312, 9.366], [3.409, 7.758, 5.996], [8.639, 8.682, 7.603], [5.341, 5.605, 14.894], [4.869, 7.239, 5.487], [3.806, 9.09, 10.928], [10.0, 7.893, 5.373], [8.78, 8.806, 5.954], [1.92, 0.286, 10.033], [7.026, 10.352, 8.81], [8.092, 4.892, 13.23], [2.007, 3.941, 9.498], [9.349, 2.718, 19.56], [0.869, 2.693, 9.439], [5.224, 0.85, 6.827], [3.758, 9.966, 8.512], [8.406, 2.121, 14.798], [2.484, 3.781, 13.659], [0.204, 5.249, 5.018], [0.657, 6.54, 7.256], [2.783, 9.482, 9.677], [5.748, 2.313, 6.306], [5.142, 4.026, 15.049], [4.974, 9.012, 18.045], [4.348, 1.615, 18.489], [8.251, 2.175, 23.504], [0.624, 5.405, 15.368], [5.946, 7.457, 19.254], [6.623, -0.124, 14.825], [4.08, 8.399, 16.346], [4.122, 6.601, 19.045], [10.253, 0.981, 16.602], [3.001, 5.68, 23.497], [2.153, 7.24, 19.113], [10.692, 2.178, 23.446], [0.472, 8.903, 12.18], [8.253, 5.674, 23.499], [2.994, 9.179, 23.501], [10.646, 7.431, 21.49], [9.397, 7.427, 23.076], [1.95, 9.093, 19.788], [6.81, 9.175, 21.976], [1.673, 2.521, 19.789], [9.398, 0.424, 23.078], [8.906, 4.626, 18.036], [7.923, 3.922, 21.687], [10.304, 0.338, 13.97], [6.706, 9.254, 19.899], [4.144, 0.426, 23.076], [5.396, 0.425, 21.492], [7.926, 0.423, 21.69], [3.238, 0.484, 14.703], [5.397, 7.424, 21.49], [4.144, 7.428, 23.073], [4.147, 3.927, 23.078], [8.972, 0.856, 19.864], [7.054, 0.232, 12.89], [5.939, 0.752, 16.626], [1.561, 5.68, 21.97], [0.525, 7.276, 16.284], [6.711, 5.579, 19.854], [6.811, 5.674, 21.975], [7.924, 7.426, 21.688], [5.396, 3.925, 21.493], [10.648, 0.426, 21.491], [0.505, 6.301, 18.145], [10.693, 5.679, 23.444], [0.26, 4.225, 19.069], [7.999, 0.268, 18.12], [3.499, 4.118, 17.126], [2.674, 7.43, 21.682], [2.676, 0.429, 21.685], [4.991, 1.437, 14.5], [6.81, 2.172, 21.976], [4.868, 2.581, 16.508], [1.558, 9.18, 21.971], [6.954, 1.875, 19.841], [5.933, 0.303, 18.618], [10.688, 9.18, 23.446], [1.561, 2.178, 21.973], [2.999, 2.179, 23.502], [8.366, 10.197, 15.727], [7.244, 7.35, 17.73], [6.219, 3.525, 17.74], [6.5, 8.403, 15.444], [5.435, 9.175, 23.444], [9.398, 3.923, 23.074], [5.441, 2.175, 23.45], [5.443, 5.679, 23.45], [8.246, 9.175, 23.509], [2.675, 3.928, 21.687], [0.843, 3.47, 17.431], [7.508, 3.852, 19.147], [10.647, 3.924, 21.488], [1.9, 3.83, 15.796], [2.412, 7.64, 17.182], [8.481, 2.443, 12.314], [1.501, 7.971, 14.63], [5.576, -0.365, 11.628], [10.242, -0.079, 18.763], [1.83, 5.368, 19.922], [4.43, 9.346, 14.468], [1.991, 0.63, 18.384], [0.045, 4.014, 12.373], [2.887, 9.997, 16.373], [10.048, 8.816, 17.005], [9.985, 6.659, 12.67], [3.847, 4.027, 19.393], [8.976, 4.384, 15.673], [2.985, 7.816, 13.016], [5.543, 5.869, 13.276], [0.323, 2.761, 14.942], [2.892, 2.018, 15.943], [4.305, 3.096, 12.915]]}, "run_times": ["melt and quench of 2 cells with the learned potential PET-MAD, 64 runs (163 atoms): 2,840 to 6,545 s each on 4 vCPUs (AMD EPYC, Intel Xeon).", "r²SCAN relaxation, 112 runs (163 atoms): 130 to 1,193 s each on 16 vCPUs (AMD EPYC, Intel Xeon).", "HSE06 single point, 4 runs (163 atoms): 837 to 1,008 s each on 16 vCPUs (Intel Xeon)."]}